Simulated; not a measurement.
{"formula": "Co2As", "space_group": "Amm2", "property": "magnetic moments under pressure", "method": {"name": "r²SCAN, from cells of slightly less and more volume with the shape and atoms relaxed, at 0 K", "program": "dft", "known_error": "In our tests of r²SCAN on three strongly magnetic metals, the net moment's fall with pressure was within 12% of the measured one in two of them, but three times too small in YFe₂, and in 29 crystals whose d ln m/d ln V was 1 or more, another meta-GGA found no magnetic order in half, and typically differed by a factor of two in the rest."}, "notes": ["The remaining notes are on the crystal's structure and ground state.", "r²SCAN puts the magnetic metals Cr, Fe and Co too low in energy beside many of their compounds, so one that has been made can seem unstable, most of all where that element is among its competing phases.", "r²SCAN can give a metal moments that are too large, or that the real one lacks, and can choose the wrong order."], "caution": "The crystal's structure or ground state is in some doubt; see the notes after the results.", "values": {"log_moment_slope_with_log_volume": 1.78, "hydrostatic_bulk_modulus_GPa": 169}, "structure": {"cell": {"a": 3.572, "b": 10.393, "c": 5.873}, "sites": [["Co", "2a", 0, 0, 0], ["Co", "2b", 0.5, 0, 0.3224], ["Co", "4d", 0, 0.1912, 0.3651], ["Co", "4e", 0.5, 0.1257, 0.7054], ["As", "2a", 0, 0, 0.5848], ["As", "4e", 0.5, 0.17, 0.0767]], "relaxed_in": "r²SCAN", "starting_structure": "a calculated one from the Materials Project"}, "ground_state": {"method": "r²SCAN", "program": "dft", "energy_above_hull_meV_per_atom": 136, "magnetic_order": "antiferromagnetic"}, "notes_on_the_results": {"notes": ["With 2% less and more volume (steps of 0.02 in ln V), and the shape and atoms relaxed, in the same magnetic order, the pressure changes by +3.55 and −3.20 GPa, which is a bulk modulus of 169 GPa. Each 1% of volume changes a by 0.45%, b by 0.27% and c by 0.28%.", "The integral of the spin density's size, which is 0.76 μB per atom, changes by −3.61% when squeezed and by +3.53% when stretched, so d ln m/d ln V is 1.78.", "The remaining notes are on the crystal's structure and ground state.", "The crystal's relaxation began in space group P-62m with 9 atoms in the primitive cell, and didn't keep that symmetry.", "Another structure of this formula, one built by analogy with a form of Co₂P, in space group Pnma, lies 8 meV per atom below the crystal.", "A non-collinear magnetic order, of which none was calculated, is likely to be lower."]}, "run_times": {"this_property": ["r²SCAN relaxation in a fixed cell, 6 runs (18 atoms, 392 k-points, spin-polarised): from 69 s (2 steps) to 2.5 min (5 steps) on 16 vCPUs (AMD EPYC), summing to 10 min."]}}